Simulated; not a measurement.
{"formula": "Rh4PdIn5", "space_group": "P4/mmm", "property": "plasma frequency and Fermi velocity", "method": {"name": "r²SCAN", "program": "The DFT code and BoltzTraP2 26.3.1", "known_error": "In our tests on 28 metals, its plasma frequencies missed the measured ones by 13% in the median and were mostly too high, most of all in the magnets Fe and FeSn, at 1.7 and 2.6 times the measured."}, "notes": ["BoltzTraP2 interpolated the bands from 816 irreducible k-points. The sums over the Fermi surface are at 300 K, without spin–orbit coupling. The plasma frequency is Drude's, unscreened. All electrons are taken to have one mean free path λ, which isn't calculated. Correlations that make electrons heavier are left out."], "values": {"plasma_frequency_eV": 4.67, "rms_fermi_velocity_1e5_m_per_s": 6.27, "resistivity_times_mean_free_path_1e-16_ohm_m2": 15.9, "lowest_plasma_frequency_eV": 4.51, "highest_plasma_frequency_eV": 4.97, "resistivity_times_mean_free_path_along_best_axis_1e-16_ohm_m2": 14.7, "resistivity_times_mean_free_path_along_worst_axis_1e-16_ohm_m2": 16.6}, "structure": {"cell": {"a": 3.154, "c": 16.735}, "sites": [["Rh", "2g", 0, 0, 0.2039], ["Rh", "2g", 0, 0, 0.4016], ["Pd", "1a", 0, 0, 0], ["In", "1d", 0.5, 0.5, 0.5], ["In", "2h", 0.5, 0.5, 0.1039], ["In", "2h", 0.5, 0.5, 0.3024]], "relaxed_in": "r²SCAN", "starting_structure": "a calculated one from the Alexandria database"}, "ground_state": {"method": "r²SCAN", "program": "dft", "energy_above_hull_meV_per_atom": 2, "magnetic_order": "none"}, "notes_on_the_results": {"notes": ["The plasma frequency is 4.51 eV in the ab plane and 4.97 along c, with a root mean square of 4.67. On their own k-mesh, these sums have 0.35 states per eV and atom at the Fermi level.", "The resistivity times λ is 16.6 × 10⁻¹⁶ Ω m² in the ab plane and 14.7 along c, with a harmonic mean of 15.9."]}, "run_times": {"this_property": ["r²SCAN single point with band energies (10 atoms, 324 k-points, bands at 63 k-points): 19 s on 4 vCPUs (AMD EPYC).", "r²SCAN single point with band energies, 6 runs (10 atoms, 324 k-points): from 11 s (bands at 330 k-points) to 22 s (bands at 816 k-points) on 16 vCPUs (AMD EPYC), summing to 1.8 min.", "BoltzTraP2, band interpolation and Boltzmann transport, 4 runs (10 atoms, 12 bands): from 11 s (144 irreducible k-points) to 21 s (816 irreducible k-points) on 4 vCPUs (AMD EPYC), summing to 58 s.", "Together these used 33 vCPU-minutes."]}}